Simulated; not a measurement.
{"formula": "AgInGeS4", "space_group": "I-4", "property": "refractive index and optical absorption", "method": {"name": "r²SCAN by independent particles, moved to HSE06's gap, without excitons, local fields, phonons or spin–orbit coupling", "program": "dft", "known_error": "In our tests on 54 crystals with direct gaps over 1.2 eV, it missed the refractive index measured below the gap by 3% on average, while Abbe numbers were about a quarter too high, and absorption near the edge was often only half the measured."}, "notes": ["The onsets share the error of HSE06's gap. In our tests on 80 compounds of Cu or Ag, HSE06 missed the measured gap by 0.35 eV on average, and was usually too narrow.", "The remaining notes are on the crystal's structure and ground state.", "r²SCAN puts Cu's and Ag's filled d levels too high, so such a compound's gap is typically 0.6 to 1.1 eV too narrow, and can close."], "values": {"refractive_index_at_long_wavelengths": 2.44, "electronic_permittivity": 5.95, "refractive_index_at_589_nm": 2.61, "refractive_index_at_589_nm_by_polarisation": {"across c": 2.62, "along c": 2.57}, "birefringence_at_long_wavelengths": 0.044, "birefringence_at_589_nm": 0.047, "abbe_number": null, "onset_of_direct_absorption_at_1_per_μm_eV": 2.73, "onset_above_band_gap_eV": 0.13, "onset_of_direct_absorption_at_10_per_μm_eV": 3.45, "direct_absorption_at_589_nm_per_μm": 0, "efficiency_of_an_ideal_solar_cell_0.5_μm_thick_by_direct_absorption_percent": 8.4}, "structure": {"cell": {"a": 5.607, "c": 10.465}, "sites": [["Ag", "2a", 0, 0, 0], ["In", "2c", 0, 0.5, 0.25], ["Ge", "2b", 0, 0, 0.5], ["S", "8g", 0.2065, 0.2424, 0.6277]], "relaxed_in": "r²SCAN", "starting_structure": "a calculated one, made by putting other elements into a structure from the Materials Project or the Crystallography Open Database and relaxing it with the learned potential PET-OMat"}, "ground_state": {"method": "r²SCAN", "program": "dft", "energy_above_hull_meV_per_atom": 0, "magnetic_order": "none"}, "notes_on_the_results": {"notes": ["Every transition is moved up by 0.65 eV, which makes the least direct gap 2.62 eV, as in HSE06. The band gap in HSE06 is 2.60 eV, and without phonons nothing is absorbed between the two.", "The transition across r²SCAN's least direct gap, at Γ, is allowed: its Kane energy 2|p|²/m is 1.94 eV, as a mean over polarisations (0.00 across c and 5.8 along c).", "Some polarisation reaches 1 per μm at 2.64 eV, and at 2.79 eV all of them do, a spread of 0.15 eV. By axis, it is first reached at 2.79 eV across c and 2.64 eV along c.", "Up to 10 eV, the mean ε₂, smoothed, has peaks of 5.2 at 3.8 eV, 8.1 at 6.3 eV and 7.5 at 7.7 eV.", "The mean index rises by 0.1721 from 656 to 486 nm, for an Abbe number of 9.3, which doesn't count, since the crystal absorbs at or near those wavelengths.", "Sunlight (AM1.5G) offers 5.0 mA/cm² above the band gap of 2.60 eV, of which a film 500 nm thick on a mirror, with no reflection at its front, absorbs 4.0. With only the radiative loss of a perfect absorber with that gap, a film's efficiency would be 8.4%."]}, "run_times": {"this_property": ["HSE06 single point with band energies (7 atoms, 4×4×4 k-mesh, bands at 1 k-point): 24 s on 16 vCPUs (AMD EPYC).", "r²SCAN single point with independent-particle optics, 2 runs (7 atoms, 5×5×5 k-mesh): 12 s (1 k-point for the optics, 13 empty bands) and 76 s (31 empty bands) on 4 vCPUs (AMD EPYC).", "Together these used 12 vCPU-minutes."]}}